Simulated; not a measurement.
{"formula": "MnIn4SnSe8", "space_group": "R3m", "property": "Bader charges", "method": {"name": "r²SCAN+rVV10, with Bader's analysis of the density", "program": "our DFT code", "known_error": "In our tests on over 100 crystals, our DFT code's and VASP's mean charges of an element differed by 0.01 e in the median, and by about 0.3 e at most, in perchlorates, where our DFT code's match a calculation with all the electrons."}, "notes": ["Sites are numbered by element in the order of the structure's list, and are given only where an element's atoms differ by 0.05 e or more.", "A Bader charge is not an oxidation state: in a salt it's usually smaller, and in an alloy it also counts how the atoms share the space.", "Our own script averages the atoms' charges, and gives any maximum of the density on a bond between two like atoms of a non-metal or metalloid to those atoms.", "Electrons between the atoms, as in an electride, count as an atom's unless the density has a maximum there.", "The values leave out spin–orbit coupling.", "The remaining notes are on the crystal's structure and ground state.", "Without a U, r²SCAN+rVV10 can turn an insulating sulfide or selenide with moments into a metal, as r²SCAN did GaV₄S₈ in our tests, though most such metals had no gap in HSE06 either.", "r²SCAN+rVV10 can give a metal moments that are too large, or that the real one lacks, and can choose the wrong order."], "caution": "The crystal's structure or ground state is in some doubt; see the notes after the results.", "structure": {"cell": {"a": 7.978, "c": 19.737}, "sites": [["Mn", "3a", 0, 0, 0], ["In", "3a", 0, 0, 0.3621], ["In", "9b", 0.1544, 0.8456, 0.8291], ["Sn", "3a", 0, 0, 0.5289], ["Se", "3a", 0, 0, 0.2291], ["Se", "3a", 0, 0, 0.7479], ["Se", "9b", 0.155, 0.845, 0.0798], ["Se", "9b", 0.1791, 0.8209, 0.5843]], "relaxed_in": "r²SCAN+rVV10", "starting_structure": "a calculated one from the Alexandria database"}, "values": {"mean_charges_e": {"Mn": 1.18, "In": 1.2, "Sn": 0.92, "Se": -0.86}, "charges_of_unlike_sites_e": {"In1": 1.11, "In2": 1.23, "Se1": -0.81, "Se2": -0.76, "Se3": -0.89, "Se4": -0.89}, "mean_basin_volumes_Å3": {"Mn": 12.4, "In": 18.2, "Sn": 23.1, "Se": 31.8}}, "ground_state": {"method": "r²SCAN+rVV10", "program": "our DFT code", "energy_above_hull_meV_per_atom": 38, "magnetic_order": "ferromagnetic"}, "notes_on_the_results": {"notes": ["The remaining notes are on the crystal's structure and ground state.", "The crystal's relaxation moved far from the starting structure."]}, "run_times": {"this_property": ["Our DFT code, r²SCAN+rVV10 single point with Bader charges (14 atoms, 8×8×8 k-mesh, spin-polarised): 2.0 min on 16 vCPUs (AMD EPYC)."]}}